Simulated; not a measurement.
{"formula": "GdMnO3", "space_group": "Pnma", "property": "relaxed structure and ground state", "method": {"name": "vdW-DF-cx", "program": "VASP 6.6.1", "in_general": "The crystal is relaxed with density functional theory in VASP, a plane-wave PAW code, using vdW-DF-cx, a nonlocal van der Waals functional, with spin. DFT starts from a learned potential's guess (PET-MAD or PET-OMat) where that lies near the starting structure, and from the starting structure too where the guess goes far. A few collinear magnetic orders are tried wherever a moment survives, and the relaxation keeps the starting symmetry unless such an order lowers it. All this is at 0 K, for perfectly ordered crystals, without zero-point energy, spin–orbit coupling or a Hubbard U. VASP gives the energies, forces and stresses, and our own optimiser moves the atoms and the cell, with the stress corrected for the finite cutoff.", "caveats": ["This functional's exchange is a GGA's, which makes a magnetic insulator's gap far too narrow, or closes it. In our test rev-vdW-DF2 gave NiCl₂ 1.0 eV, where HSE06 gave 4.2.", "The ground state's runs didn't search the filling of the open d or f shell, so a state of lower energy, perhaps with a gap, may have been missed."]}, "notes": ["This functional's exchange is a GGA's, which makes a magnetic insulator's gap far too narrow, or closes it. In our test rev-vdW-DF2 gave NiCl₂ 1.0 eV, where HSE06 gave 4.2."], "values": {"volume_Å3_per_atom": 11.25, "density_g_per_cm3": 7.68, "formation_energy_eV_per_atom": -2.762, "band_gap_eV": 0.0, "magnetic_order": "ferrimagnetic", "net_spin_moment_μB_per_formula_unit": 3.0, "largest_atomic_spin_moment_μB": 6.76}, "structure": {"cell": {"a": 5.617, "b": 7.573, "c": 5.291}, "sites": [["Gd", "4c", 0.0691, 0.25, 0.4827], ["Mn", "4a", 0, 0, 0], ["O", "4c", 0.4719, 0.25, 0.5982], ["O", "8d", 0.1956, 0.5505, 0.6996]], "relaxed_in": "vdW-DF-cx", "starting_structure": "a measured one from the Crystallography Open Database", "before_relaxation": {"space_group": "Pnma", "cell": {"a": 5.866, "b": 7.431, "c": 5.318}, "sites": [["Gd", "4c", 0.0807, 0.25, 0.4834], ["Mn", "4a", 0, 0, 0], ["O", "4c", 0.471, 0.25, 0.603], ["O", "8d", 0.1754, 0.5508, 0.7057]]}}, "measured": ["Measured at an unlisted temperature: a = 5.866 Å, b = 7.431 Å and c = 5.318 Å (Mori et al., Materials Letters 54, 238, 2002; COD 1531806). The relaxed volume is 2.9% smaller. In the measured cell, the relaxed fractional coordinates put every atom within 0.13 Å of its measured place."], "notes_on_the_results": {"notes": ["Relaxed GdMnO₃: space group Pnma, 20 atoms in the primitive cell, 11.25 Å³ per atom, 7.68 g/cm³", "Neighbours: Gd has 8 O at 2.28 to 2.65 Å [1 more O at 3.12 Å]. Mn has 6 O (4 at 1.97 and 2 at 2.05 Å) [MnO₆ octahedron]. O1 has 2 Mn at 1.97 Å (148° apart) and 2 Gd at 2.28 and 2.34 Å. O2 has 2 Mn at 1.97 and 2.05 Å (148° apart) and 3 Gd (1 at 2.33, 1 at 2.50 and 1 at 2.65 Å). The shortest Gd–Mn distance is 3.07 Å, Gd–Gd 3.74 Å and Mn–Mn 3.79 Å.", "Formation energy: −2.762 eV per atom, from hcp Gd (space group P6_3/mmc, antiferromagnetic in vdW-DF-cx, unlike the real metal), antiferromagnetic fcc Mn (space group Fm-3m, not its usual form) and O₂ molecules.", "Magnetism: ferrimagnetic, with a net moment of 3.00 μB per formula unit (μ₀M = 0.621 T). Spins are opposed in all of the Gd–Mn pairs at 3.07 Å and in all at 3.20 Å. The pairs of Mn spins that O bridges at over 140° are Mn–O–Mn at 3.79 Å (148°) and 3.86 Å (148°). The moments within atomic spheres, whose radii are about 0.4 of each atom's shortest bond and so grow with it, are Gd 6.76, Mn −3.22, O1 −0.06, O2 −0.06 μB.", "This is the lowest state found from 42 collinear starts. On the structure relaxed from parallel spins, rougher runs with fewer k-points give the states these energies in meV per Gd or Mn atom, by the share of pairs that are opposed: this order (none of Mn–Mn at 3.80 Å, none at 3.85 Å, none of Gd–Gd at 3.73 Å, none at 3.87 Å and all of Gd–Mn at 3.08 Å), −28; none of Mn–Mn at 3.80 Å, none at 3.85 Å, half of Gd–Gd at 3.73 Å, half at 3.87 Å and 3/4 of Gd–Mn at 3.08 Å, −21; none of Mn–Mn at 3.80 Å, none at 3.85 Å, all of Gd–Gd at 3.73 Å, all at 3.87 Å and half of Gd–Mn at 3.08 Å, −14.4; parallel, 0; all of Mn–Mn at 3.80 Å, all at 3.85 Å, all of Gd–Gd at 3.73 Å, all at 3.87 Å and half of Gd–Mn at 3.08 Å, +67. With each relaxed and with the full k-points, this state lies 30 meV per Gd or Mn atom below parallel spins. The list leaves out further states, from −13.9 up.", "Band gap (vdW-DF-cx): none, as the valence and conduction bands overlap, by at least 0.18 eV. The density of states at the Fermi level, averaged over about 0.1 eV, is 0.13 per eV per atom. Its spin polarisation is 98%, in favour of the minority spin. It is a half-metal: the majority spin has a gap of 2.76 eV, with the Fermi level 2.67 eV above the gap's lower edge."]}, "run_times": {"this_calculation": ["VASP, vdW-DF-cx single point, 46 runs (spin-polarised): from 3.9 min to 92 min (both of those: 20 atoms, 72 k-points, light settings) on 32 vCPUs, summing to 15 h.", "The learned potential PET-OMat, finite-difference Hessian to precondition DFT's relaxation, 5 runs (20 atoms): 10 to 18 s each on 4 vCPUs (AMD EPYC), summing to 64 s.", "VASP, vdW-DF-cx relaxation, 5 runs (20 atoms, spin-polarised): from 20 min (96 k-points, 4 steps) to 35 min (96 k-points, 8 steps) on 32 vCPUs (AMD EPYC), summing to 2.5 h.", "VASP, vdW-DF-cx single point with band energies (20 atoms, 200 k-points, bands at 579 k-points, spin-polarised): 71 min on 32 vCPUs (Intel Xeon).", "Together these used 604 vCPU-hours."]}}